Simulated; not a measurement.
{"formula": "YSc3(BO3)4", "space_group": "R32", "property": "elastic stiffness", "method": {"name": "r²SCAN, from the stresses under strains of about 1% with the atoms relaxed, at 0 K", "program": "dft", "known_error": "In our tests of r²SCAN on semiconductors and insulators without moments, the bulk modulus was typically 6% from the measured one (167 crystals), and the shear modulus 4%, mostly too high (57)."}, "notes": ["The constants are the independent ones, in Voigt's notation, with x along a and y in the plane of a and b.", "The first three moduli are a polycrystal's, as Hill's means of Reuss's and Voigt's bounds, and they give the sound speeds and the Debye temperature. The hydrostatic bulk modulus is a single crystal's, in the limit of zero pressure. The minimum conductivity is Cahill's estimate of what vibrations alone would carry in the same solid fully disordered, at high temperature, and isn't the crystal's.", "An elastically stable crystal can still have unstable vibrations.", "The remaining notes are on the crystal's structure and ground state.", "The gap in r²SCAN is typically 20 to 30% too narrow, by our tests."], "caution": "Some of these results are doubtful; see the notes after them.", "values": {"bulk_modulus_GPa": 166, "shear_modulus_GPa": 54.0, "young_modulus_GPa": 146, "poisson_ratio": 0.35, "elastically_stable": true, "elastic_constants_GPa": {"C11": 317, "C12": 152, "C13": 104, "C33": 198, "C44": 42.8, "C14": 32.5}, "density_g_per_cm3": 3.53, "hydrostatic_bulk_modulus_GPa": 159, "bulk_modulus_bounds_GPa": [159, 173], "shear_modulus_bounds_GPa": [43.1, 65.0], "universal_anisotropy_index": 2.6, "bulk_over_shear_modulus": 3.07, "young_moduli_along_x_y_z_GPa": [175, 175, 151], "linear_compressibilities_along_x_y_z_per_TPa": [1.32, 1.32, 3.67], "longitudinal_sound_speed_km_per_s": 8.2, "transverse_sound_speed_km_per_s": 3.91, "mean_sound_speed_km_per_s": 4.4, "debye_temperature_K": 593, "minimum_lattice_thermal_conductivity_W_per_m_K": 1.8}, "structure": {"cell": {"a": 9.745, "c": 7.873}, "sites": [["Y", "3a", 0, 0, 0], ["Sc", "9d", 0.5451, 0, 0], ["B", "3b", 0, 0, 0.5], ["B", "9e", 0.4544, 0, 0.5], ["O", "9e", 0.5948, 0, 0.5], ["O", "9e", 0.8593, 0, 0.5], ["O", "18f", 0.0166, 0.2054, 0.1755]], "relaxed_in": "r²SCAN", "starting_structure": "a calculated one from the Alexandria database"}, "ground_state": {"method": "r²SCAN", "program": "dft", "energy_above_hull_meV_per_atom": 18, "magnetic_order": "none"}, "notes_on_the_results": {"notes": ["The crystal is so anisotropic that its polycrystal's shear modulus, and what follows from that, is only a rough guide."]}, "run_times": {"this_property": ["r²SCAN relaxation in a fixed cell for the elastic constants, 5 runs (20 atoms, 100 k-points): from 7 s (1 step) to 23 s (6 steps) on 16 vCPUs (AMD EPYC), summing to 83 s."]}}